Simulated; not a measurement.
{"formula": "Cs2Ag2ZrSe4", "space_group": "C222", "property": "effective masses", "method": {"name": "r²SCAN+rVV10 without spin–orbit coupling or phonons, as the bare bands' conductivity masses, averaged over each edge's carriers at 300 K", "program": "The DFT code and BoltzTraP2 26.3.1", "known_error": "In our tests against HSE06 with spin–orbit coupling, r²SCAN's mean masses were 8% off for the electrons of 12 semiconductors and 13% off for the holes of nine, which were mostly too light."}, "notes": ["A carrier's mass is the harmonic mean over directions.", "The distance to the next band is the least at one k-point, among the states within 0.1 eV of the edge.", "Coordinates of k are in the reciprocal axes of the conventional cell.", "The remaining notes are on the crystal's structure and ground state.", "r²SCAN+rVV10 puts Cu's and Ag's filled d levels too high, so such a compound's gap is typically 0.6 to 1.1 eV too narrow, and can close."], "structure": {"cell": {"a": 6.268, "b": 14.301, "c": 6.261}, "sites": [["Cs", "4k", 0.25, 0.25, 0.2692], ["Ag", "2a", 0, 0, 0], ["Ag", "2c", 0.5, 0, 0.5], ["Zr", "2b", 0, 0.5, 0], ["Se", "8l", 0.2336, 0.3952, 0.768]], "relaxed_in": "r²SCAN+rVV10", "starting_structure": "a calculated one, made by putting other elements into a structure from the Materials Project or the Crystallography Open Database and relaxing it with the learned potential PET-OMat"}, "values": {"electron_mass_mₑ": 0.63, "electron_masses_by_direction_mₑ": {"along a": 0.49, "along c": 0.72, "along b": 0.75}, "electron_density_of_states_mass_mₑ": 0.62, "effective_density_of_conduction_states_at_300_K_per_cm3": 1.2e+19, "conduction_bottom_at": "zone-boundary point k = (0, 1, 0)", "distance_to_the_next_conduction_band_eV": 0.6, "hole_mass_mₑ": 0.94, "hole_masses_by_direction_mₑ": {"along a": 0.64, "along c": 0.7, "along b": 5.4}, "hole_density_of_states_mass_mₑ": 2.5, "effective_density_of_valence_states_at_300_K_per_cm3": 1e+20, "valence_top_at": "zone-boundary point k = (0.5, 0.5, 0.5)", "distance_to_the_next_valence_band_eV": 0.09}, "ground_state": {"method": "r²SCAN+rVV10", "program": "dft", "energy_above_hull_meV_per_atom": 0, "magnetic_order": "none"}, "run_times": {"this_property": ["r²SCAN+rVV10 single point with band energies, 3 runs (9 atoms, 36 k-points): from 19 s (bands at 1 k-point) to 45 s (bands at 42 k-points) on 4 vCPUs (Intel Xeon), summing to 98 s.", "r²SCAN+rVV10 single point with band energies, 4 runs (9 atoms, 36 k-points): from 18 s (bands at 250 k-points) to 25 s (bands at 320 k-points) on 16 vCPUs (AMD EPYC), summing to 80 s.", "BoltzTraP2, band interpolation and Boltzmann transport (9 atoms, 4 bands, 516 irreducible k-points): 12 s on 4 vCPUs (AMD EPYC).", "Together these used 29 vCPU-minutes."]}}